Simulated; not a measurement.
{"formula": "Sr4PbTe5", "space_group": "I4/mmm", "property": "spin–orbit splittings at the band edges", "method": {"name": "r²SCAN with spin–orbit coupling", "program": "dft", "known_error": "In our tests on 11 semiconductors with no atom heavier than tellurium, r²SCAN's split-off energies were typically 5% under the measured ones (in Carrier and Wei, arXiv:cond-mat/0403409), while its gaps are usually too narrow, and its spin splittings have had only one test against measurement (Sakano et al., arXiv:1205.3005)."}, "notes": ["The bands, and so the gap, were made self-consistent with spin–orbit coupling, with no atom moved.", "The crystal has an inversion, which with time reversal keeps every level twofold, so no band's spins are split.", "Coordinates of k are in the reciprocal axes of the conventional cell.", "The remaining notes are on the crystal's structure and ground state.", "Without spin–orbit coupling, the gap in r²SCAN+rVV10 of a compound of Pb, Bi or Po can be far wider than the real one, as it is in PbTe and Bi₂Te₃.", "With spin–orbit coupling a gap in r²SCAN+rVV10 is usually too narrow, so it needn't be nearer the real one than the gap without."], "values": {"r²SCAN_gap_without_the_coupling_eV": 1.71, "r²SCAN_gap_with_the_coupling_eV": 1.01, "valence_top_at": "zone-boundary point k = (0.5, 0, 0.5)", "conduction_bottom_at": "zone-boundary point k = (0.5, 0, 0.5)", "valence_spin_splitting_meV": 0, "valence_spin_splitting_coefficient_α_eV_Å": 0, "conduction_spin_splitting_meV": 0, "conduction_spin_splitting_coefficient_α_eV_Å": 0}, "structure": {"cell": {"a": 4.688, "c": 33.226}, "sites": [["Sr", "4e", 0, 0, 0.1998], ["Sr", "4e", 0, 0, 0.4008], ["Pb", "2a", 0, 0, 0], ["Te", "2b", 0, 0, 0.5], ["Te", "4e", 0, 0, 0.0989], ["Te", "4e", 0, 0, 0.3002]], "relaxed_in": "r²SCAN+rVV10", "starting_structure": "a calculated one from the Alexandria database"}, "ground_state": {"method": "r²SCAN+rVV10", "program": "dft", "energy_above_hull_meV_per_atom": 7, "magnetic_order": "none"}, "notes_on_the_results": {"notes": ["Without the coupling, the conduction edge at the zone-boundary point k = (0.5, 0, 0.5) has three levels within 1.26 eV. With it, the second pair of levels there lies 1.22 eV higher than the first, and the third 1.98 eV higher. The closest fit to one threefold level has a split-off energy of 1.36 eV. That doesn't count as a value, since levels so far apart may be unrelated, and fit by chance.", "Without the coupling, the valence edge isn't a threefold level that lies clear of the other bands, so it gets no split-off energy."]}, "run_times": {"this_property": ["r²SCAN single point, 2 runs (10 atoms): 8 s (25 k-points) and 13 s (128 k-points) on 4 vCPUs (Intel Xeon).", "r²SCAN single point with band energies, 2 runs (10 atoms, 25 k-points): 16 s (bands at 24 k-points) and 23 s (bands at 50 k-points) on 4 vCPUs (Intel Xeon).", "r²SCAN+SOC single point with band energies (10 atoms, 25 k-points, with a search for the band edges over many further k-points): 22 s on 16 vCPUs (Intel Xeon).", "Together these used 9.9 vCPU-minutes."]}}